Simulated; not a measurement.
{"formula": "Tb2TiO5", "space_group": "Pnma", "property": "refractive index and optical absorption", "method": {"name": "r²SCAN by independent particles, moved to HSE06's gap, without excitons, local fields, phonons or spin–orbit coupling", "program": "our DFT code"}, "notes": ["The 4f electrons of Tb are held in the core, so every transition from or to them is missing, and the real crystal can absorb light below these onsets.", "The onsets share the error of HSE06's gap. In our tests on 35 oxides of early transition metals to which it gave over 4 eV, HSE06's gap was always wider than the measured one, mostly an edge of absorption, by 1.0 eV on average.", "The remaining notes are on the crystal's structure and ground state.", "Tb is calculated as trivalent, with its 4f electrons held in the core, so their moment and levels are left out. Its PAW file is pslibrary's, regenerated with an added f projector that was set by agreement with VASP.", "Tb's filled 4f level can really lie above the anions' bands, and narrow the gap greatly.", "The gap in r²SCAN is usually too narrow, unless a real 4f level lies inside it."], "caution": "The crystal's structure or ground state is in some doubt; see the notes after the results.", "structure": {"cell": {"a": 10.381, "b": 3.704, "c": 11.275}, "sites": [["Tb", "4c", 0.1145, 0.25, 0.2233], ["Tb", "4c", 0.1367, 0.25, 0.5558], ["Ti", "4c", 0.1745, 0.25, 0.8802], ["O", "4c", 0.008, 0.25, 0.8455], ["O", "4c", 0.2238, 0.25, 0.0419], ["O", "4c", 0.257, 0.25, 0.7298], ["O", "4c", 0.2643, 0.25, 0.3829], ["O", "4c", 0.4933, 0.25, 0.1049]], "relaxed_in": "r²SCAN", "starting_structure": "a calculated one from the Materials Project"}, "values": {"refractive_index_at_long_wavelengths": 1.98, "electronic_permittivity": 3.91, "refractive_index_at_589_nm": 2.01, "refractive_index_at_589_nm_by_polarisation": {"along a": 2.02, "along b": 2.0, "along c": 2.02}, "birefringence_at_long_wavelengths": 0.021, "birefringence_at_589_nm": 0.023, "abbe_number": 38, "onset_of_direct_absorption_at_1_per_μm_eV": 5.32, "onset_above_band_gap_eV": 0.11, "onset_of_direct_absorption_at_10_per_μm_eV": 5.53, "direct_absorption_at_589_nm_per_μm": 0, "efficiency_of_an_ideal_solar_cell_0.5_μm_thick_by_direct_absorption_percent": 0.0}, "ground_state": {"method": "r²SCAN", "program": "our DFT code", "energy_above_hull_meV_per_atom": 0, "magnetic_order_without_4f_moments": "none"}, "notes_on_the_results": {"notes": ["Every transition is moved up by 1.29 eV, which makes the least direct gap 5.28 eV, as in HSE06. The band gap in HSE06 is 5.20 eV, and without phonons nothing is absorbed between the two.", "The transition across r²SCAN's least direct gap, at Γ, is weak: its Kane energy 2|p|²/m is 0.77 eV, as a mean over polarisations (0.00 along a, 0.00 along b and 2.3 along c). That is summed over the 2 transitions within about 0.03 eV of the lowest. The first transition at that point whose mean Kane energy is 1 eV or more lies 0.28 eV higher.", "Some polarisation reaches 1 per μm at 5.29 eV, and at 5.58 eV all of them do, a spread of 0.29 eV. By axis, it is first reached at 5.58 eV along a, 5.41 eV along b and 5.29 eV along c.", "Up to 12 eV, the mean ε₂, smoothed, has peaks of 1.9 at 5.8 eV, 5.6 at 8.7 eV and 4.6 at 11.2 eV.", "The remaining notes are on the crystal's structure and ground state.", "Learned potentials relaxed some other structures of this formula and put them higher, and DFT didn't calculate them, so one may still be lower."], "on_the_method": {"known_error": "We have no test with 4f electrons held in the core, and in our tests on 54 other crystals with direct gaps over 1.2 eV, it missed the refractive index measured below the gap by 3% on average."}}, "run_times": {"this_property": ["Our DFT code, HSE06 single point with band energies (32 atoms, 12 k-points, bands at 7 k-points): 5.2 min on 16 vCPUs (AMD EPYC).", "Our DFT code, r²SCAN single point with independent-particle optics, 2 runs (32 atoms, 40 k-points): 61 s (1 k-point for the optics, 115 empty bands) and 14 min (154 empty bands) on 4 vCPUs (AMD EPYC).", "Together these used 2.4 vCPU-hours."]}}